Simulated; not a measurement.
{"formula": "Sc3RhPt2Ga3", "space_group": "P-62m", "property": "relaxed structure and formation energy", "method": {"name": "r²SCAN", "program": "dft", "known_error": "On alloys and other crystals with few anions or none in our tests, it missed measured formation enthalpies by 0.05 eV per atom and volumes by 1.5% on average. Its competing phases and elements may have used any of our builds. Put on one zero, their energies agreed within 0.13 meV per atom in nine of ten, but about one magnetic run in fifty ended in another state."}, "notes": ["A learned potential took the relaxation's first steps, and DFT finished it. No distortion of lower symmetry was looked for, except any that an order of spins or orbitals brings, so the crystal may be unstable against one.", "The values with spin–orbit coupling rest on a further run, with no atom moved. All the others leave it out.", "The hull is built from a list of measured and predicted phases of these elements, in the same method. Most of those were relaxed by a learned potential and then loosely by DFT, which in a few left the potential's cell as it was.", "In our tests the cohesive energies of 22 transition metals missed by 0.4 eV per atom on average, and a compound carries its elements' errors in proportion.", "The states at the Fermi level are averaged over about 0.1 eV.", "The formation energy is relative to hcp Sc (ferromagnetic in r²SCAN, unlike the real metal; the moments lower that metal by about 40 meV per Sc atom), fcc Rh, fcc Pt and α-Ga.", "Our list of phases has no other structure of this formula, so none was compared."], "values": {"formation_energy_eV_per_atom": -1.086, "energy_above_hull_meV_per_atom": 0, "cohesive_energy_eV_per_atom": 5.24, "band_gap_eV": 0.0, "states_at_fermi_level_per_eV_per_atom": 0.68, "unenhanced_sommerfeld_coefficient_mJ_per_K2_per_mol_of_atoms": 1.6, "density_g_per_cm3": 9.11, "volume_Å3_per_atom": 16.96, "magnetic_order": "none", "formation_energy_with_spin_orbit_eV_per_atom": -1.081, "band_gap_with_spin_orbit_eV": 0.0, "states_at_fermi_level_with_spin_orbit_per_eV_per_atom": 0.64, "dimensions_of_bonding": 3, "is_polar": false, "nearest_neighbours_Å": {"Rh–Ga": 2.59, "Pt–Ga": 2.68, "Sc–Pt": 2.79}, "neighbours": {"Sc": "4 Pt at 2.79 Å, 1 Rh at 2.85 Å, 6 Ga (2 at 2.95 and 4 at 3.03 Å) and 2 Sc at 3.33 Å", "Rh": "6 Ga at 2.59 Å and 3 Sc at 2.85 Å", "Pt": "3 Ga at 2.68 Å, 6 Sc at 2.79 Å and 2 Pt at 3.33 Å", "Ga": "2 Rh at 2.59 Å, 2 Pt at 2.68 Å and 6 Sc (2 at 2.95 and 4 at 3.03 Å)"}, "shortest_distances_of_other_pairs_Å": {"Rh–Rh": 3.33, "Ga–Ga": 3.33}, "lowest_mixture_of_other_formulas": [{"formula": "ScPtGa", "space_group": "Pnma", "share_of_atoms": 0.667, "formation_energy_eV_per_atom": -1.152, "structure_is_from": "the Materials Project"}, {"formula": "Sc6Rh5Ga7", "space_group": "P6_3/mcm", "share_of_atoms": 0.25, "formation_energy_eV_per_atom": -0.919, "structure_is_by_analogy": true}, {"formula": "ScRh2Ga", "space_group": "Fm-3m", "share_of_atoms": 0.056, "formation_energy_eV_per_atom": -1.038, "structure_is_from": "the Materials Project"}, {"formula": "ScRh", "space_group": "Pm-3m", "share_of_atoms": 0.028, "formation_energy_eV_per_atom": -1.075, "structure_is_from": "the Materials Project"}], "energy_above_that_mixture_meV_per_atom": 0}, "structure": {"cell": {"a": 7.278, "c": 3.327}, "sites": [["Sc", "3f", 0.392, 0, 0], ["Rh", "1a", 0, 0, 0], ["Pt", "2d", "1/3", "2/3", 0.5], ["Ga", "3g", 0.7275, 0, 0.5]], "relaxed_in": "r²SCAN", "before_relaxation": {"source": "a calculated one from the Open Quantum Materials Database", "space_group": "P-62m", "cell": {"a": 7.257, "c": 3.421}, "sites": [["Sc", "3f", 0.3975, 0, 0], ["Rh", "1a", 0, 0, 0], ["Pt", "2d", "1/3", "2/3", 0.5], ["Ga", "3g", 0.733, 0, 0.5]]}}, "notes_on_the_results": {"notes": ["The relaxed crystal is itself among the listed phases, one from OQMD.", "No lower state came from starting with parallel or opposed spins."]}, "run_times": {"relaxation_and_ground_state": ["The learned potential PET-MAD, first guess at the structure, which DFT may not use (9 atoms): 10 s on 4 vCPUs (Intel Xeon).", "r²SCAN single point, 9 runs (9 atoms): from 8 s (275 k-points, light settings) to 18 s (275 k-points, spin-polarised, light settings) on 4 vCPUs (AMD EPYC), summing to 2.3 min.", "r²SCAN single point, 2 runs (18 atoms, 150 k-points, spin-polarised, light settings): 12 to 13 s each on 16 vCPUs (AMD EPYC).", "r²SCAN relaxation (9 atoms, 300 k-points, 7 steps): 30 s on 4 vCPUs (AMD EPYC).", "r²SCAN relaxation (9 atoms, 735 k-points, 6 steps): 17 s on 16 vCPUs (AMD EPYC).", "r²SCAN single point with band energies (9 atoms, 432 k-points, bands at 144 k-points): 15 s on 16 vCPUs (AMD EPYC).", "r²SCAN single point with density of states (9 atoms, 144 k-points, 1,152-point k-mesh for the density of states): 19 s on 4 vCPUs (AMD EPYC).", "r²SCAN+SOC single point with density of states (9 atoms, 144 k-points, 1,152-point k-mesh for the density of states): 20 s on 16 vCPUs (AMD EPYC).", "Together these used 34 vCPU-minutes."]}}